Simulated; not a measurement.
{"formula": "Sc5TiP6", "space_group": "C2/m", "property": "plasma frequency and Fermi velocity", "method": {"name": "r²SCAN", "program": "The DFT code and BoltzTraP2 26.3.1", "known_error": "In our tests on 28 metals, its plasma frequencies missed the measured ones by 13% in the median and were mostly too high, most of all in the magnets Fe and FeSn, at 1.7 and 2.6 times the measured."}, "notes": ["BoltzTraP2 interpolated the bands from 744 irreducible k-points. The sums over the Fermi surface are at 300 K, without spin–orbit coupling. The plasma frequency is Drude's, unscreened. All electrons are taken to have one mean free path λ, which isn't calculated. Correlations that make electrons heavier are left out."], "values": {"plasma_frequency_eV": 3.41, "rms_fermi_velocity_1e5_m_per_s": 6.28, "resistivity_times_mean_free_path_1e-16_ohm_m2": 27.0, "lowest_plasma_frequency_eV": 3.3, "highest_plasma_frequency_eV": 3.53, "resistivity_times_mean_free_path_along_best_axis_1e-16_ohm_m2": 25.2, "resistivity_times_mean_free_path_along_worst_axis_1e-16_ohm_m2": 28.6}, "structure": {"cell": {"a": 6.435, "b": 11.142, "c": 6.435, "beta": 109.46}, "sites": [["Sc", "2a", 0, 0, 0], ["Sc", "4g", 0, 0.3311, 0], ["Sc", "4h", 0, 0.1661, 0.5], ["Ti", "2d", 0, 0.5, 0.5], ["P", "4i", 0.2577, 0, 0.7456], ["P", "8j", 0.2436, 0.3376, 0.7441]], "relaxed_in": "r²SCAN", "starting_structure": "a calculated one from the Alexandria database"}, "ground_state": {"method": "r²SCAN", "program": "dft", "energy_above_hull_meV_per_atom": 19, "magnetic_order": "none"}, "notes_on_the_results": {"notes": ["The plasma frequency is 3.53 eV at 6° from the normal to the bc plane, 3.40 at 6° from c and 3.30 along b, with a root mean square of 3.41. On their own k-mesh, these sums have 0.20 states per eV and atom at the Fermi level.", "The resistivity times λ is 25.2 × 10⁻¹⁶ Ω m² at 4° from the normal to the bc plane, 27.4 at 4° from c and 28.6 along b, with a harmonic mean of 27.0."]}, "run_times": {"this_property": ["r²SCAN single point with band energies, 5 runs (12 atoms, 6×6×6 k-mesh): from 10 s (bands at 100 k-points) to 21 s (bands at 744 k-points) on 16 vCPUs (AMD EPYC), summing to 78 s.", "BoltzTraP2, band interpolation and Boltzmann transport, 3 runs (12 atoms, 6 bands): from 5 s (100 irreducible k-points) to 9 s (744 irreducible k-points) on 4 vCPUs (AMD EPYC), summing to 20 s.", "Together these used 22 vCPU-minutes."]}}